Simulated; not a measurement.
{"formula": "Sc4RhPt3", "space_group": "P4/mmm", "property": "relaxed structure and formation energy", "method": {"name": "r²SCAN", "program": "our DFT code", "known_error": "On alloys and other crystals with few anions or none in our tests, it missed measured formation enthalpies by 0.05 eV per atom and volumes by 1.5% on average. Its competing phases and elements may have used one too. Put on one zero, their energies agreed within 0.13 meV per atom in nine of ten, but about one magnetic run in fifty ended in another state."}, "notes": ["A learned potential took the relaxation's first steps, and DFT finished it. No distortion of lower symmetry was looked for, except any that an order of spins or orbitals brings, so the crystal may be unstable against one.", "The values with spin–orbit coupling rest on a further run, with no atom moved. All the others leave it out. In our tests on six compounds, our DFT code and VASP differed by 0.01 eV per atom on average in the coupling's effect on the formation energy.", "The hull is built from a list of measured and predicted phases of these elements, in the same method. Most of those were relaxed by a learned potential and then loosely by DFT, which in a few left the potential's cell as it was.", "In our tests the cohesive energies of 22 transition metals missed by 0.4 eV per atom on average, and a compound carries its elements' errors in proportion.", "The states at the Fermi level are averaged over about 0.1 eV.", "A label such as Pt1 counts that element's sites, in the structure's order.", "The formation energy is relative to hcp Sc (ferromagnetic in r²SCAN, unlike the real metal; the moments lower that metal by about 40 meV per Sc atom), fcc Rh and fcc Pt.", "Our list of phases has no other structure of this formula, so none was compared."], "values": {"formation_energy_eV_per_atom": -1.24, "energy_above_hull_meV_per_atom": 18, "cohesive_energy_eV_per_atom": 6.06, "band_gap_eV": 0.0, "states_at_fermi_level_per_eV_per_atom": 0.53, "unenhanced_sommerfeld_coefficient_mJ_per_K2_per_mol_of_atoms": 1.24, "density_g_per_cm3": 10.33, "volume_Å3_per_atom": 17.44, "magnetic_order": "none", "formation_energy_with_spin_orbit_eV_per_atom": -1.221, "band_gap_with_spin_orbit_eV": 0.0, "states_at_fermi_level_with_spin_orbit_per_eV_per_atom": 0.53, "dimensions_of_bonding": 3, "is_polar": false, "nearest_neighbours_Å": {"Sc–Pt": 2.83, "Sc–Rh": 2.83}, "neighbours": {"Sc": "2 Rh at 2.83 Å, 6 Pt at 2.83 Å and 6 Sc (4 at 3.26, 1 at 3.27 and 1 at 3.29 Å)", "Rh": "8 Sc at 2.83 Å and 6 Pt (4 at 3.26 and 2 at 3.28 Å)", "Pt1": "8 Sc at 2.83 Å, 4 Pt at 3.26 Å and 2 Rh at 3.28 Å", "Pt2": "8 Sc at 2.83 Å, 4 Rh at 3.26 Å and 2 Pt at 3.28 Å", "Pt3": "8 Sc at 2.83 Å and 6 Pt (4 at 3.26 and 2 at 3.28 Å)"}, "lowest_mixture_of_other_formulas": [{"formula": "ScPt", "space_group": "Cmcm", "share_of_atoms": 0.75, "formation_energy_eV_per_atom": -1.32, "structure_is_from": "OQMD"}, {"formula": "ScRh", "space_group": "Pm-3m", "share_of_atoms": 0.25, "formation_energy_eV_per_atom": -1.075, "structure_is_from": "the Materials Project"}], "energy_above_that_mixture_meV_per_atom": 18}, "structure": {"cell": {"a": 4.61, "c": 6.566}, "sites": [["Sc", "4i", 0, 0.5, 0.2491], ["Rh", "1a", 0, 0, 0], ["Pt", "1b", 0, 0, 0.5], ["Pt", "1c", 0.5, 0.5, 0], ["Pt", "1d", 0.5, 0.5, 0.5]], "relaxed_in": "r²SCAN", "before_relaxation": {"source": "a calculated one from the Alexandria database", "space_group": "P4/mmm", "cell": {"a": 4.653, "c": 6.54}, "sites": [["Sc", "4i", 0, 0.5, 0.2489], ["Rh", "1a", 0, 0, 0], ["Pt", "1b", 0, 0, 0.5], ["Pt", "1c", 0.5, 0.5, 0], ["Pt", "1d", 0.5, 0.5, 0.5]]}}, "notes_on_the_results": {"notes": ["The ScPt in the mixture lies 15 meV per atom below a measured form, which is in space group Pm-3m (COD 1523662).", "The relaxed crystal is itself among the listed phases, one from Alexandria.", "No lower state came from starting with parallel or opposed spins."]}, "run_times": {"relaxation_and_ground_state": ["The learned potential PET-MAD, first guess at the structure, which DFT may not use (8 atoms): 13 s on 4 vCPUs (Intel Xeon).", "Our DFT code, r²SCAN single point, 9 runs: from 7 s (8 atoms, 64 k-points, spin-polarised) to 31 s (16 atoms, 128 k-points, spin-polarised, light settings) on 4 vCPUs, summing to 2.6 min.", "Our DFT code, r²SCAN single point (16 atoms, 128 k-points, spin-polarised, light settings): 13 s on 16 vCPUs (AMD EPYC).", "Our DFT code, r²SCAN relaxation (8 atoms, 256 k-points, 5 steps): 15 s on 4 vCPUs (AMD EPYC).", "Our DFT code, r²SCAN relaxation (8 atoms, 640 k-points, 5 steps): 10 s on 16 vCPUs (AMD EPYC).", "Our DFT code, r²SCAN single point with band energies (8 atoms, 288 k-points, bands at 157 k-points): 19 s on 4 vCPUs (AMD EPYC).", "Our DFT code, r²SCAN single point with density of states (8 atoms, 245 k-points, 1,960-point k-mesh for the density of states): 12 s on 4 vCPUs (AMD EPYC).", "Our DFT code, r²SCAN+SOC single point with density of states (8 atoms, 245 k-points, 1,960-point k-mesh for the density of states): 25 s on 16 vCPUs (AMD EPYC).", "Together these used 27 vCPU-minutes."]}}